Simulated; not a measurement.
{"formula": "ZnCoPuO6", "space_group": "P-31c", "property": "refractive index and optical absorption", "method": {"name": "r²SCAN+U by independent particles, moved to HSE06's gap, without excitons, local fields, phonons or spin–orbit coupling", "program": "dft", "known_error": "In our test on pyrite, in which so large a shift was set by d levels, this method put the edge of absorption over 1 eV too high."}, "notes": ["In a magnet one shift for all transitions is crude, and those within an ion's own shell, which colour many such crystals, are missing. With Pu, spin–orbit coupling could lower the edge by anything from almost nothing to about 1.2 eV, and no value from this spectrum is corrected for that. If p, d or f levels of Pu form a band edge, spin–orbit coupling mixes them, which can brighten a weak or forbidden transition, though not one that parity forbids. r²SCAN+U misplaces the f levels of Pu, so the transitions from or to them are unreliable.", "Spin–orbit coupling, which is left out, splits a partly filled f shell, and may change the gap and this spectrum markedly.", "The onsets share the error of HSE06's gap. We have no test on such magnets, and in our tests on four magnetic dioxides of actinides HSE06 missed the measured gap by 0.3 eV on average.", "The remaining notes are on the crystal's structure and ground state.", "A partly filled 5f shell has several states in r²SCAN, and a calculation can end in one that is up to 0.1 eV per atom above the lowest, with another gap and another ranking of the magnetic orders.", "r²SCAN puts the filled 5f levels of plutonium too high and the empty ones too low, so the real gap may be much wider than r²SCAN's, as it was by 1.5 to 2 eV in our tests of three dioxides.", "With spin–orbit coupling a gap in r²SCAN+U is usually too narrow, so it needn't be nearer the real one than the gap without.", "r²SCAN+U can choose the wrong magnetic order, or give one to a crystal that really has none."], "caution": "Some of these results are doubtful; see the notes after them.", "values": {"refractive_index_at_long_wavelengths": 2.58, "electronic_permittivity": 6.67, "refractive_index_at_589_nm": 2.83, "refractive_index_at_589_nm_by_polarisation": {"across c": 2.94, "along c": 2.62}, "birefringence_at_long_wavelengths": 0.285, "birefringence_at_589_nm": 0.319, "abbe_number": null, "onset_of_direct_absorption_at_1_per_μm_eV": 2.49, "onset_above_band_gap_eV": 0.15, "onset_of_direct_absorption_at_10_per_μm_eV": 2.69, "direct_absorption_at_589_nm_per_μm": 0, "efficiency_of_an_ideal_solar_cell_0.5_μm_thick_by_direct_absorption_percent": 11.7}, "structure": {"cell": {"a": 5.012, "c": 9.059}, "sites": [["Zn", "2b", 0, 0, 0], ["Co", "2c", "1/3", "2/3", 0.25], ["Pu", "2d", "2/3", "1/3", 0.25], ["O", "12i", 0.015, 0.3528, 0.1327]], "relaxed_in": "r²SCAN+U (U = 2.3 eV on Co)", "starting_structure": "a calculated one from the Alexandria database"}, "ground_state": {"method": "r²SCAN+U", "program": "dft", "energy_above_hull_meV_per_atom": 123, "magnetic_order": "ferromagnetic", "kind_of_order_is_decided_in_this_method": false}, "notes_on_the_results": {"notes": ["The shift to HSE06's gap, of 1.12 eV, is probably set by d or f levels. It would then be false for the other transitions, and this spectrum far from the real one.", "Every transition is moved up by 1.12 eV, which makes the least direct gap 2.39 eV, as in HSE06. The band gap in HSE06 is 2.35 eV, and without phonons nothing is absorbed between the two.", "The transition across r²SCAN+U's least direct gap, at Γ, is forbidden or nearly so: its Kane energy 2|p|²/m is under 0.01 eV. The first transition at that point whose mean Kane energy is 1 eV or more lies 1.89 eV higher.", "The polarisations' onsets lie close together: their spread, from where one reaches 1 per μm to where all do, is 0.06 eV.", "Up to 9 eV, the mean ε₂, smoothed by 0.1 eV, has peaks of 7.8 at 4.6 eV and 7.7 at 6.1 eV.", "The mean index rises by 0.3742 from 656 to 486 nm, for an Abbe number of 4.9, which doesn't count, since the crystal absorbs at or near those wavelengths.", "Sunlight (AM1.5G) offers 8.2 mA/cm² above the band gap of 2.35 eV, of which a film 500 nm thick on a mirror, with no reflection at its front, absorbs 6.3. With only the radiative loss of a perfect absorber with that gap, a film's efficiency would be 11.7%.", "If this gap lies between the filled and the empty d levels of Co, HSE06 may overstate it, since in pyrite it sets such levels over 1 eV farther apart than GW does (Zhang and Jiang, 2021, Front. Chem. 9, 747972). The onsets would then be too high, and the index too low.", "The remaining notes are on the crystal's structure and ground state.", "The ground state's moments on plutonium are the spins alone, without the orbital moments that spin–orbit coupling brings. The real moments on plutonium, and their order, may be quite different, or they may vanish.", "The magnetic order is undecided, since the lowest states are too close to rank with confidence.", "The gap depends on the order: in r²SCAN+U and on the same k-points, another state, with opposed spins and no net moment, has a gap that is 0.07 eV wider."]}, "run_times": {"this_property": ["HSE06 single point with band energies (18 atoms, 48 k-points, bands at 3 k-points, spin-polarised): 2.9 min on 16 vCPUs (AMD EPYC).", "PBEsol+U single point, 6 runs (18 atoms, 18 k-points, spin-polarised): 28 s to 2.4 min each on 4 vCPUs (Intel Xeon), summing to 8.4 min.", "PBEsol+U search for the lowest filling of the orbitals (18 atoms, 18 k-points, spin-polarised, light settings): 5.1 min on 4 vCPUs (Intel Xeon).", "HSE06 single point (18 atoms, 48 k-points, spin-polarised): 2.2 min on 16 vCPUs (Intel Xeon).", "r²SCAN+U single point with independent-particle optics, 2 runs (18 atoms, 256 k-points, spin-polarised): 61 s (1 k-point for the optics, 57 empty bands) and 6.5 min (81 empty bands, k·p interpolation between the k-points) on 16 vCPUs (Intel Xeon).", "Together these used 4.3 vCPU-hours."]}}